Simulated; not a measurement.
{"formula": "RuSe", "space_group": "P4/nmm", "property": "relaxed structure and formation energy", "method": {"name": "r²SCAN+rVV10", "program": "dft", "known_error": "On layered crystals in our tests, it missed measured formation enthalpies by 0.08 eV per atom and volumes by 1.9% on average. Its competing phases and elements may have used any of our builds. Put on one zero, their energies agreed within 0.13 meV per atom in nine of ten, but about one magnetic run in fifty ended in another state."}, "notes": ["The hull is built from a list of measured and predicted phases of these elements, in the same method. Most of those were relaxed by a learned potential and then loosely by DFT, which in a few left the potential's cell as it was.", "In our tests the cohesive energies of 22 transition metals missed by 0.4 eV per atom on average, and a compound carries its elements' errors in proportion.", "The states at the Fermi level are averaged over about 0.1 eV.", "The formation energy is relative to hcp Ru and trigonal Se.", "Our list of phases has no other structure of this formula, so none was compared."], "values": {"formation_energy_eV_per_atom": -0.235, "energy_above_hull_meV_per_atom": 177, "cohesive_energy_eV_per_atom": 4.93, "band_gap_eV": 0.0, "states_at_fermi_level_per_eV_per_atom": 0.39, "unenhanced_sommerfeld_coefficient_mJ_per_K2_per_mol_of_atoms": 0.91, "density_g_per_cm3": 7.29, "volume_Å3_per_atom": 20.49, "magnetic_order": "none", "dimensions_of_bonding": 2, "is_polar": false, "nearest_neighbours_Å": {"Ru–Se": 2.41}, "neighbours": {"Ru": "4 Se at 2.41 Å and 4 Ru at 2.79 Å [RuSe₄ tetrahedron]", "Se": "4 Ru at 2.41 Å"}, "lowest_mixture_of_other_formulas": [{"formula": "RuSe2", "space_group": "Pa-3", "share_of_atoms": 0.75, "formation_energy_eV_per_atom": -0.55, "structure_is_from": "the Materials Project"}, {"formula": "Ru", "share_of_atoms": 0.25}], "energy_above_that_mixture_meV_per_atom": 177}, "structure": {"origin_choice": 2, "cell": {"a": 3.952, "c": 5.248}, "sites": [["Ru", "2a", 0.75, 0.25, 0], ["Se", "2c", 0.25, 0.25, 0.2614]], "relaxed_in": "r²SCAN+rVV10", "before_relaxation": {"source": "a calculated one from the Alexandria database", "space_group": "P4/nmm", "origin_choice": 2, "cell": {"a": 3.985, "c": 5.819}, "sites": [["Ru", "2a", 0.75, 0.25, 0], ["Se", "2c", 0.25, 0.25, 0.2395]]}}, "notes_on_the_results": {"notes": ["DFT reaches this structure both by itself and after a learned potential has taken the relaxation's first steps. No distortion of lower symmetry was looked for, except any that an order of spins or orbitals brings, so the crystal may be unstable against one.", "Through its 4 Se, Ru shares edges with 4 Ru, and corners with 4 Ru (Ru–Se–Ru 110°).", "The strongest bonds, judged by their lengths, form layers, and the shortest contact between those is Se–Se at 3.75 Å.", "The relaxed crystal is itself among the listed phases, one built by analogy with a form of FeSe.", "No lower state came from starting with parallel spins."]}, "run_times": {"relaxation_and_ground_state": ["The learned potential PET-MAD, first guess at the structure, which DFT may not use (4 atoms): 11 s on 4 vCPUs (Intel Xeon).", "r²SCAN+rVV10 single point, 5 runs (4 atoms): from 8 s (96 k-points, spin-polarised) to 12 s (392 k-points, spin-polarised, light settings) on 4 vCPUs (Intel Xeon), summing to 47 s.", "r²SCAN+rVV10 relaxation, 3 runs (4 atoms): from 12 s (150 k-points, 6 steps) to 21 s (567 k-points, 7 steps) on 4 vCPUs (Intel Xeon), summing to 46 s.", "r²SCAN+rVV10 relaxation (4 atoms, 2,592 k-points, 6 steps): 17 s on 16 vCPUs (Intel Xeon).", "r²SCAN+rVV10 single point with band energies (4 atoms, 490 k-points, bands at 258 k-points): 12 s on 4 vCPUs (Intel Xeon).", "Together these used 12 vCPU-minutes."]}}